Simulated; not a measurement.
{"formula": "Sr2Zn4Sn3Bi", "space_group": "P-4m2", "property": "electric field gradients and quadrupole couplings", "method": {"name": "r²SCAN", "program": "dft", "known_error": "In our tests on 74 crystals, 83 quadrupole couplings of various elements lay typically 10% from the measured ones, and within 25% four times in five, though small ones can be far off."}, "notes": ["The gradients are for atoms at rest. Vzz is the tensor's principal value of largest size. A coupling is the size of eQVzz/h, for the isotope's tabulated quadrupole moment Q (Stone, IAEA, INDC(NDS)-0833, 2021, and for Bi arXiv:2503.19488). A site's number counts its element's sites in the structure's order. The gradients are calculated with harder PAW data than usual, which can change the gradients at elements other than Bi by about a tenth.", "Spin–orbit coupling is left out, which can move the gradients at and beside Sn and Bi. In our tests it moved some heavy elements' by next to nothing, and Bi's in Bi₂Se₃ by over half.", "The remaining notes are on the crystal's structure and ground state.", "r²SCAN puts grey tin, the reference for Sn, about 0.1 eV per atom too far below white tin, the metal (against the real difference in Mehl et al., arXiv:2010.07168). So a metal's formation energy can be about 0.1 eV too high for each Sn atom, as our fit to measured intermetallics also finds, with a wide scatter. That changes its energy above the hull only where elemental Sn is a competing phase."], "values": {"sites": {"Sr": {"Vzz_1e21_V_per_m2": 1.95, "asymmetry": 0.33, "isotope": "87Sr", "quadrupole_coupling_size_MHz": 14.3, "highest_NQR_line_MHz": 2.37}, "Zn1": {"Vzz_1e21_V_per_m2": -2.4, "asymmetry": 0.0, "isotope": "67Zn", "quadrupole_coupling_size_MHz": 7.09, "highest_NQR_line_MHz": 2.13}, "Zn2": {"Vzz_1e21_V_per_m2": -2.58, "asymmetry": 0.0, "isotope": "67Zn", "quadrupole_coupling_size_MHz": 7.6, "highest_NQR_line_MHz": 2.28}, "Zn3": {"Vzz_1e21_V_per_m2": -3.82, "asymmetry": 0.65, "isotope": "67Zn", "quadrupole_coupling_size_MHz": 11.3, "highest_NQR_line_MHz": 3.16}, "Sn1": {"Vzz_1e21_V_per_m2": -19.3, "asymmetry": 0.0}, "Sn2": {"Vzz_1e21_V_per_m2": -0.76, "asymmetry": 0.28}, "Bi": {"Vzz_1e21_V_per_m2": -46.5, "asymmetry": 0.0, "Vzz_axis": "along c", "isotope": "209Bi", "quadrupole_coupling_size_MHz": 474, "highest_NQR_line_MHz": 79.1}}}, "structure": {"cell": {"a": 4.756, "c": 11.163}, "sites": [["Sr", "2g", 0, 0.5, 0.2364], ["Zn", "1a", 0, 0, 0], ["Zn", "1b", 0.5, 0.5, 0], ["Zn", "2g", 0, 0.5, 0.6392], ["Sn", "1c", 0.5, 0.5, 0.5], ["Sn", "2g", 0, 0.5, 0.872], ["Bi", "1d", 0, 0, 0.5]], "relaxed_in": "r²SCAN", "starting_structure": "a calculated one from the Alexandria database"}, "ground_state": {"method": "r²SCAN", "program": "dft", "energy_above_hull_meV_per_atom": 56, "magnetic_order": "none"}, "notes_on_the_results": {"notes": ["By Löwdin's projections, Bi's p orbital along the axis of Vzz holds 1.42 electrons, and the two across it 1.15 each on average. These counts move charge from anions to cations, so they compare only between sites with like neighbours, and to about 0.03 electron. In our tests such counts followed large changes of a gradient, but not always those of about 10%.", "At Sr, Zn1, Zn2, Zn3, Sn1 and Sn2, a coarser mesh of k-points may change the gradient by up to a quarter, or by 0.04 × 10²¹ V/m² where it is small."]}, "run_times": {"this_property": ["r²SCAN single point with electric field gradients (10 atoms, 1,568 k-points, 800 eV cutoff): 1.7 min on 16 vCPUs (AMD EPYC).", "r²SCAN single point with electric field gradients (10 atoms, 726 k-points, 800 eV cutoff): 2.1 min on 4 vCPUs (AMD EPYC).", "r²SCAN single point (10 atoms, 384 k-points): 47 s on 4 vCPUs (AMD EPYC).", "Together these used 38 vCPU-minutes."]}}